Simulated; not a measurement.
{"formula": "Ni3TeSe", "space_group": "P2_1/m", "property": "magnetic ground state among collinear orders", "method": {"name": "r²SCAN", "program": "dft", "known_error": "On metals of V to Ni other than oxides and halides in our tests, it told rightly whether a magnet has a net moment or is an antiferromagnet in 82 of 96, made strong magnets' net moments 14% too large on average, and gave moments to 13 of 22 that have no magnetic order. Its competing phases and elements may have used any of our builds. Put on one zero, their energies agreed within 0.13 meV per atom in nine of ten, but about one magnetic run in fifty ended in another state."}, "notes": ["The moments are spins alone, and a site's is that within a sphere whose radius is about 0.4 of its atom's shortest bond.", "A label such as Ni1 counts that element's sites, in the structure's order.", "The values with spin–orbit coupling rest on a further run, with no atom moved and the spins started along c. All the others leave it out.", "Plain r²SCAN's moments in the antiferromagnetic metals that we tested were about right where the measured ones are large, but 1 to 2 μB too high where those are about 2 μB or less. Plain r²SCAN also gives moments, small or large, to many metals that have no magnetic order."], "caution": "Some of these results are doubtful; see the notes after them.", "values": {"magnetic_order": "antiferromagnetic", "kind_of_order_is_decided_in_this_method": true, "net_moment_μB_per_formula_unit": 0.0, "site_moments_μB": {"Ni1": [0.58, -0.58], "Ni2": [0.26, -0.26], "Ni3": [0.46, -0.46], "Se": [0.06, -0.06]}, "with_spin_orbit": {"sizes_of_spin_moments_μB": {"Ni": {"from": 0.22, "to": 0.58}}}, "without_it_on_the_same_k_points": {"sizes_of_spin_moments_μB": {"Ni": {"from": 0.21, "to": 0.58}}}, "list_of_orders": [{"order": "the ground state's order (spins opposed in none of the Ni1–Ni1 pairs at 2.55 Å, all of the Ni1–Ni2 pairs at 2.56 Å, none of the Ni3–Ni3 pairs at 2.71 Å, all of the Ni2–Ni2 pairs at 3.52 Å, none of the Ni1–Ni2 pairs at 4.38 Å and none at 4.58 Å)", "energy_meV_per_magnetic_atom": -4.9}, {"order": "parallel spins", "energy_meV_per_magnetic_atom": 0}, {"order": "spins opposed in none of the Ni1–Ni1 pairs at 2.55 Å, all of the Ni1–Ni2 pairs at 2.56 Å, all of the Ni3–Ni3 pairs at 2.71 Å, all of the Ni2–Ni2 pairs at 3.52 Å, none of the Ni1–Ni2 pairs at 4.38 Å and none at 4.58 Å (0.2 to 0.5 μB on Ni)", "energy_meV_per_magnetic_atom": 2.7}]}, "structure": {"cell": {"a": 5.923, "b": 3.663, "c": 7.354, "beta": 90.49}, "sites": [["Ni", "2e", 0.0147, 0.25, 0.3797], ["Ni", "2e", 0.3134, 0.25, 0.6343], ["Ni", "2e", 0.9839, 0.25, 0.8657], ["Te", "2e", 0.7109, 0.25, 0.1207], ["Se", "2e", 0.7203, 0.25, 0.6157]], "relaxed_in": "r²SCAN", "starting_structure": "a calculated one, made by putting other elements into a structure from the Materials Project or the Crystallography Open Database and relaxing it with the learned potential PET-OMat"}, "ground_state": {"method": "r²SCAN", "program": "dft", "energy_above_hull_meV_per_atom": 61}, "notes_on_the_results": {"notes": ["By their coarse meshes of k-points, the list's energies can be several meV off.", "Spins are parallel out to 5.88 Å, and opposed in all of the Ni1–Ni1 pairs at 5.92 Å and in all of the Ni3–Ni3 pairs at 5.92 Å. That leaves out the Ni atoms with smaller moments. The spins form alternating (100) layers, 5.9 Å apart.", "This is the lowest state found from 26 collinear starts. The list's distances and energies, per magnetic atom, are from rougher runs with fewer k-points, on the structure relaxed from parallel spins. With the two compared states relaxed and with the full k-points, this state lies 5.3 meV per magnetic atom below parallel spins. The list leaves out further states, from +6.5 up. The atoms that count as magnetic here are 2/3 of the Ni."]}}